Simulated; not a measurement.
{"formula": "Ca3Cu2Sb3", "space_group": "Cmcm", "property": "Bader charges", "method": {"name": "r²SCAN, with Bader's analysis of the density", "program": "our DFT code", "known_error": "In our tests on over 100 crystals, our DFT code's and VASP's mean charges of an element differed by 0.01 e in the median, and by about 0.3 e at most, in perchlorates, where our DFT code's match a calculation with all the electrons."}, "notes": ["Sites are numbered by element in the order of the structure's list, and are given only where an element's atoms differ by 0.05 e or more.", "A Bader charge is not an oxidation state: in a salt it's usually smaller, and in an alloy it also counts how the atoms share the space.", "Our own script averages the atoms' charges, and gives any maximum of the density on a bond between two like atoms of a non-metal or metalloid to those atoms.", "Electrons between the atoms, as in an electride, count as an atom's unless the density has a maximum there.", "The values leave out spin–orbit coupling."], "values": {"mean_charges_e": {"Ca": 1.39, "Cu": -0.28, "Sb": -1.2}, "charges_of_unlike_sites_e": {"Sb1": -1.5, "Sb2": -1.05}, "mean_basin_volumes_Å3": {"Ca": 15.0, "Cu": 18.7, "Sb": 37.7}}, "structure": {"cell": {"a": 4.426, "b": 11.565, "c": 15.286}, "sites": [["Ca", "4c", 0, 0.1556, 0.25], ["Ca", "8f", 0, 0.4237, 0.1035], ["Cu", "8f", 0, 0.2637, 0.6013], ["Sb", "4c", 0, 0.8602, 0.25], ["Sb", "8f", 0, 0.1354, 0.0488]], "relaxed_in": "r²SCAN", "starting_structure": "a calculated one from the Alexandria database"}, "ground_state": {"method": "r²SCAN", "program": "our DFT code", "energy_above_hull_meV_per_atom": 91, "magnetic_order": "none"}, "run_times": {"this_property": ["Our DFT code, r²SCAN single point with Bader charges (16 atoms, 288 k-points): 22 s on 16 vCPUs (Intel Xeon)."]}}